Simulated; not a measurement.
{"formula": "AlSiSe3", "space_group": "P-31m", "property": "Seebeck coefficient against doping and temperature", "of": {"carriers": "holes"}, "method": {"name": "Boltzmann equation at a constant relaxation time, on r²SCAN's bands with spin–orbit coupling and without rVV10", "program": "The DFT code and BoltzTraP2 26.3.1", "known_error": "In our only tests with gaps over 1 eV in r²SCAN, on three oxides and TiCoSb, whose gaps reach 2.2 eV, it fell short of all 14 measured coefficients, typically by a third."}, "notes": ["BoltzTraP2 interpolated the bands from 253 k-points that symmetry leaves distinct, and misses further points near the edges by about 1 meV.", "Each mass is that of one parabolic band with as many holes and the same conductivity or Seebeck coefficient.", "The values without an axis are for grains of all orientations side by side.", "While one sign of carrier conducts, the coefficient depends on how the relaxation time changes with energy, and not on its length. The second set of values has scattering in proportion to the density of states, which in doped crystals missed measurements by more, nearly always falling short, and sometimes had the wrong sign.", "The highest power factor is sought among the dopings of 10¹⁷ to 10²¹ per cm³ that give the coefficient the carriers' own sign, and leave the Fermi level within 0.5 eV of the gap.", "Doping only moves the Fermi level in the static crystal's bands, which is crude at 10²¹ per cm³. Phonon drag and polarons are left out, and whether the crystal can be so doped or so heated isn't calculated.", "The remaining notes are on the crystal's structure and ground state.", "The gap in r²SCAN+rVV10 is typically 20 to 30% too narrow, by our tests."], "values": {"net_doping_per_cm3": [1e+18, 1e+19, 1e+20, 1e+21], "seebeck_coefficient_microvolt_per_K": {"300 K": [677, 478, 281, 89], "600 K": [730, 531, 332, 132], "900 K": [757, 559, 360, 159]}, "seebeck_coefficient_with_scattering_by_density_of_states_microvolt_per_K": {"300 K": [670, 472, 278, 96], "600 K": [729, 530, 332, 129], "900 K": [749, 550, 351, 146]}, "seebeck_coefficient_by_axis_microvolt_per_K": {"a": {"300 K": [680, 482, 284, 98], "600 K": [739, 541, 342, 143], "900 K": [769, 571, 372, 173]}, "c": {"300 K": [674, 476, 277, 80], "600 K": [720, 522, 323, 120], "900 K": [744, 546, 347, 144]}}, "conductivity_over_relaxation_time_1e18_per_ohm_m_s": {"300 K": [0.023, 0.23, 2.3, 21], "600 K": [0.021, 0.21, 2.1, 20], "900 K": [0.019, 0.19, 1.9, 17]}, "conductivity_over_relaxation_time_by_axis_1e18_per_ohm_m_s": {"a": {"300 K": [0.016, 0.16, 1.6, 15], "600 K": [0.015, 0.15, 1.5, 15], "900 K": [0.015, 0.15, 1.5, 14]}, "c": {"300 K": [0.037, 0.37, 3.6, 33], "600 K": [0.032, 0.32, 3.2, 29], "900 K": [0.027, 0.27, 2.7, 24]}}, "fermi_level_below_the_valence_band_top_eV": {"300 K": [-0.15, -0.09, -0.03, 0.07], "600 K": [-0.34, -0.22, -0.1, 0.06], "900 K": [-0.54, -0.36, -0.18, 0.03]}, "conductivity_mass_in_electron_masses": {"300 K": [1.2, 1.2, 1.2, 1.3], "600 K": [1.3, 1.3, 1.4, 1.4], "900 K": [1.5, 1.5, 1.5, 1.6]}, "seebeck_mass_in_electron_masses": {"300 K": [4.1, 4.1, 4.0, 3.1], "600 K": [3.1, 3.1, 3.1, 2.6], "900 K": [2.6, 2.6, 2.5, 2.2]}, "highest_power_factor_over_relaxation_time_1e10_W_per_m_K2_s": {"300 K": 24, "600 K": 38, "900 K": 46}, "doping_at_that_power_factor_per_cm3": {"300 K": 4e+20, "600 K": 6e+20, "900 K": 7e+20}, "seebeck_coefficient_at_that_power_factor_microvolt_per_K": {"300 K": 173, "600 K": 182, "900 K": 186}, "gap_of_these_bands_eV": 2.14}, "structure": {"cell": {"a": 6.278, "c": 6.681}, "sites": [["Al", "2c", "1/3", "2/3", 0], ["Si", "2e", 0, 0, 0.1672], ["Se", "6k", 0.3541, 0, 0.2447]], "relaxed_in": "r²SCAN+rVV10", "starting_structure": "a calculated one, made by putting other elements into a structure from the Materials Project or the Crystallography Open Database and relaxing it with the learned potential PET-OMat"}, "ground_state": {"method": "r²SCAN+rVV10", "program": "dft", "energy_above_hull_meV_per_atom": 1, "magnetic_order": "none"}, "notes_on_the_results": {"notes": ["The bands have a gap of 2.14 eV, against a gap of 2.15 eV without spin–orbit coupling.", "Within 0.3 eV of their top, the valence bands have maxima at a point near k = (0.26, 0.22, 0.13) (6 valleys) and at a point near k = (0.33, 0.33, 0.03) (2 valleys, 0.28 eV lower). Here k is in the reciprocal axes of the conventional cell. Valleys with a barrier of under 15 meV between them count as one."]}, "run_times": {"this_property": ["r²SCAN single point, 2 runs (10 atoms): 6 s (4×4×4 k-mesh) and 8 s (192 k-points) on 4 vCPUs.", "r²SCAN single point with band energies, 3 runs (10 atoms, 4×4×4 k-mesh): from 7 s (bands at 36 k-points) to 23 s (bands at 54 k-points) on 4 vCPUs, summing to 46 s.", "r²SCAN+SOC single point with band energies, 3 runs (10 atoms, 4×4×4 k-mesh): from 14 s (bands at 33 k-points) to 36 s (bands at 147 k-points) on 16 vCPUs (AMD EPYC), summing to 80 s.", "BoltzTraP2, band interpolation and Boltzmann transport (10 atoms, 9 bands, 253 irreducible k-points): 4 s on 4 vCPUs (AMD EPYC).", "BoltzTraP2, band interpolation and search for valleys (10 atoms, 9 bands, 253 irreducible k-points): 2 s on 4 vCPUs (AMD EPYC).", "Together these used 26 vCPU-minutes."]}}